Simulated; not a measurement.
{"formula": "MgFeV(P2O7)2", "space_group": "P1", "property": "relaxed structure and formation energy", "method": {"name": "r²SCAN+U (U = 2.5 eV on Fe and 1 eV on V)", "program": "dft", "known_error": "On oxides and halides with a U in our tests, it missed measured formation enthalpies by 0.03 eV per atom and volumes by 1% on average. Its competing phases and elements may have used one too. Put on one zero, their energies agreed within 0.13 meV per atom in nine of ten, but about one magnetic run in fifty ended in another state."}, "notes": ["A learned potential took the relaxation's first steps, and DFT finished it. No distortion of lower symmetry was looked for, except any that an order of spins or orbitals brings, so the crystal may be unstable against one.", "The hull is built from a list of measured and predicted phases of these elements, in the same method. Most of those were relaxed by a learned potential and then loosely by DFT, which in a few left the potential's cell as it was.", "The energies of the metals with a U, and of O₂, F₂ and Cl₂, each have a shift that is fitted to measured formation enthalpies.", "A label such as P1 counts that element's sites, in the structure's order.", "The formation energy is relative to hcp Mg, Fe's fitted energy, V's fitted energy, black P (measured enthalpies usually start from red P or else from white P, which lies higher) and O₂'s fitted energy.", "In our tests on oxides, the gap in r²SCAN with a U missed measured ones by 0.5 eV on average, and was about as often too wide as too narrow.", "r²SCAN+U can choose the wrong magnetic order, or give one to a crystal that really has none."], "caution": "Some of these results are doubtful; see the notes after them.", "structure": {"cell": {"a": 4.85, "b": 6.878, "c": 8.245, "alpha": 90.44, "beta": 90.91, "gamma": 109.18}, "sites": [["Mg", "1a", -0.0012, 0.0039, -0.0023], ["Fe", "1a", 0.5796, 0.5604, 0.8564], ["V", "1a", 0.0235, 0.0294, 0.3794], ["P", "1a", 0.0252, 0.3906, 0.0886], ["P", "1a", 0.1947, 0.8153, 0.6845], ["P", "1a", 0.4203, 0.7914, 0.1873], ["P", "1a", 0.6094, 0.2113, 0.5907], ["O", "1a", 0.0719, 0.807, 0.516], ["O", "1a", 0.2034, 0.912, 0.1806], ["O", "1a", 0.202, 0.3418, 0.9485], ["O", "1a", 0.2371, 0.5541, 0.2097], ["O", "1a", 0.346, 0.6591, 0.7116], ["O", "1a", 0.4209, 0.2051, 0.4414], ["O", "1a", 0.4269, 0.0407, 0.7188], ["O", "1a", 0.5723, 0.8065, 0.0234], ["O", "1a", 0.6257, 0.8425, 0.3301], ["O", "1a", 0.6845, 0.4074, 0.6909], ["O", "1a", 0.7864, 0.4704, 0.0348], ["O", "1a", 0.8826, 0.1596, 0.5549], ["O", "1a", 0.9205, 0.1899, 0.1817], ["O", "1a", 0.9702, 0.8071, 0.8181]], "relaxed_in": "r²SCAN+U (U = 2.5 eV on Fe and 1 eV on V)", "before_relaxation": {"source": "a calculated one from the Alexandria database", "space_group": "P1", "cell": {"a": 4.921, "b": 6.934, "c": 8.383, "alpha": 90.24, "beta": 90.83, "gamma": 108.83}, "sites": [["Mg", "1a", 0, 0, 0], ["Fe", "1a", 0.582, 0.5615, 0.8573], ["V", "1a", 0.0203, 0.0284, 0.3803], ["P", "1a", 0.0319, 0.3907, 0.087], ["P", "1a", 0.1932, 0.8163, 0.6861], ["P", "1a", 0.422, 0.7889, 0.1869], ["P", "1a", 0.6003, 0.2117, 0.5909], ["O", "1a", 0.072, 0.8061, 0.5188], ["O", "1a", 0.2075, 0.9111, 0.1813], ["O", "1a", 0.213, 0.3421, 0.9508], ["O", "1a", 0.2379, 0.5525, 0.2092], ["O", "1a", 0.345, 0.6612, 0.7157], ["O", "1a", 0.4114, 0.2081, 0.4441], ["O", "1a", 0.4208, 0.0416, 0.7192], ["O", "1a", 0.574, 0.804, 0.0242], ["O", "1a", 0.6257, 0.838, 0.328], ["O", "1a", 0.6768, 0.4064, 0.6907], ["O", "1a", 0.7966, 0.471, 0.0307], ["O", "1a", 0.8697, 0.159, 0.5525], ["O", "1a", 0.9247, 0.1898, 0.1796], ["O", "1a", 0.9679, 0.8087, 0.8178]]}}, "values": {"formation_energy_eV_per_atom": -2.49, "energy_above_hull_meV_per_atom": 27, "band_gap_eV": 1.13, "gap_is_direct": true, "least_direct_gap_eV": 1.13, "density_g_per_cm3": 3.06, "volume_Å3_per_atom": 12.37, "magnetic_order": "ferrimagnetic", "kind_of_order_is_decided_in_this_method": true, "net_moment_μB_per_formula_unit": 3.0, "dimensions_of_bonding": 3, "is_polar": true, "nearest_neighbours_Å": {"P–O": 1.49, "Fe–O": 1.89, "V–O": 1.94, "Mg–O": 1.97}, "neighbours": {"Mg": "5 O at 1.97 to 2.25 Å", "Fe": "6 O at 1.89 to 2.18 Å [FeO₆ octahedron, uneven bonds, angles 74 to 102°]", "V": "6 O at 1.94 to 2.14 Å [VO₆ octahedron, uneven bonds, angles 78 to 102°]", "P1, P2, P3 and P4": "4 O at 1.49 to 1.63 Å", "O1, O6, O9 and O12": "1 P at 1.49 to 1.51 Å and 1 V at 1.94 to 1.98 Å (P–O–V 130 to 137°)", "O2 and O13": "1 P at 1.52 to 1.54 Å, 1 Mg at 2.01 to 2.09 Å and 1 V at 2.12 to 2.14 Å", "O3 and O8": "1 P at 1.54 to 1.55 Å, 1 Fe at 2.11 to 2.18 Å and 1 Mg at 2.08 to 2.25 Å", "O4 and O7": "2 P at 1.58 to 1.63 Å (129 to 131° apart)", "O5, O10 and O11": "1 P at 1.50 to 1.51 Å and 1 Fe at 1.89 to 1.98 Å (P–O–Fe 146 to 149°)", "O14": "1 P at 1.55 Å, 1 Mg at 1.97 Å and 1 Fe at 2.12 Å"}, "shortest_distances_of_other_pairs_Å": {"Mg–V": 3.15, "Mg–Fe": 3.25}, "lowest_mixture_of_other_formulas": [{"formula": "MgP2O6", "space_group": "C2/c", "share_of_atoms": 0.429, "formation_energy_eV_per_atom": -2.693}, {"formula": "VPO4", "space_group": "Cmcm", "share_of_atoms": 0.286, "formation_energy_eV_per_atom": -2.574, "structure_is_from": "the Materials Project"}, {"formula": "FePO4", "space_group": "P-1", "share_of_atoms": 0.286, "formation_energy_eV_per_atom": -2.197, "structure_is_from": "the Materials Project"}], "energy_above_that_mixture_meV_per_atom": 27}, "notes_on_the_results": {"notes": ["Through its 5 O, Mg shares edges with 1 Fe, 1 V and 1 P, and corners with 1 Fe and 3 P. Through its 6 O, Fe shares an edge with 1 Mg, and corners with 1 Mg and 6 P. Through its 6 O, V shares an edge with 1 Mg, and corners with 6 P. Through its 4 O, each P shares an edge with 0 to 1 Mg, and corners with 0 to 2 Mg, 1 to 2 Fe, 1 to 2 V and 1 P (P–O–P 129 to 131°).", "The FePO₄ in the mixture lies 17 meV per atom below a measured form, which is in space group P3_121 (COD 1518115).", "No other structure of this formula was found to lie lower.", "Occupations of the d shells' natural orbitals, out of 1 for each spin, with U = 2.5 eV on Fe and 1 eV on V: Fe, majority 1.00, 0.99 × 4 and minority 0.22, 0.20, 0.11, 0.10, 0.06; V, majority 0.99 × 2, 0.24, 0.20, 0.13 and minority 0.20, 0.18, 0.09, 0.07, 0.06.", "The electrons with a U may settle in several states, and this is the lowest that a search found in this cell.", "The band gap is direct, at the zone-boundary point k = (−0.5, 0.5, 0.5). Both edges of the gap belong to the minority spin. Here k is in the reciprocal axes of the conventional cell."]}, "run_times": {"relaxation_and_ground_state": ["The learned potential PET-OMat, first guess at the structure, which DFT may not use (21 atoms): 20 s on 4 vCPUs (AMD EPYC).", "r²SCAN+U single point, 25 runs: from 14 s (21 atoms, 48 k-points, spin-polarised, light settings) to 98 s (42 atoms, 80 k-points, spin-polarised) on 16 vCPUs (AMD EPYC), summing to 13 min.", "r²SCAN+U single point, 3 runs (21 atoms, light settings): from 20 s to 26 s (both of those: 24 k-points, spin-polarised) on 4 vCPUs (AMD EPYC), summing to 70 s.", "r²SCAN+U search for the lowest filling of the orbitals, 2 runs (21 atoms, 12 k-points, spin-polarised, light settings): 28 to 86 s each on 4 vCPUs (AMD EPYC).", "r²SCAN+U relaxation, 3 runs (21 atoms): from 30 s (160 k-points, 2 steps) to 44 s (48 k-points, spin-polarised, 7 steps) on 16 vCPUs (AMD EPYC), summing to 1.8 min.", "r²SCAN+U single point with band energies, 2 runs (21 atoms, 160 k-points, spin-polarised): 56 s (bands at 38 k-points) and 83 s (bands at 142 k-points) on 16 vCPUs (AMD EPYC).", "Together these used 4.7 vCPU-hours."]}}